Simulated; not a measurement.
{"formula": "AgSnSbSe3", "space_group": "P2_1/m", "property": "Bader charges", "method": {"name": "r²SCAN+rVV10, with Bader's analysis of the density", "program": "our DFT code", "known_error": "In our tests on over 100 crystals, our DFT code's and VASP's mean charges of an element differed by 0.01 e in the median, and by about 0.3 e at most, in perchlorates, where our DFT code's match a calculation with all the electrons."}, "notes": ["Sites are numbered by element in the order of the structure's list, and are given only where an element's atoms differ by 0.05 e or more.", "A Bader charge is not an oxidation state: in a salt it's usually smaller, and in an alloy it also counts how the atoms share the space.", "Our own script averages the atoms' charges, and gives any maximum of the density on a bond between two like atoms of a non-metal or metalloid to those atoms.", "The values leave out spin–orbit coupling.", "The remaining notes are on the crystal's structure and ground state.", "r²SCAN+rVV10 puts Cu's and Ag's filled d levels too high, so such a compound's gap is typically 0.6 to 1.1 eV too narrow, and can close."], "values": {"mean_charges_e": {"Ag": 0.24, "Sn": 0.93, "Sb": 0.99, "Se": -0.72}, "charges_of_unlike_sites_e": {"Se1": -0.67, "Se2": -0.76, "Se3": -0.73}, "mean_basin_volumes_Å3": {"Ag": 19.0, "Sn": 24.3, "Sb": 22.8, "Se": 29.8}}, "structure": {"cell": {"a": 8.505, "b": 4.016, "c": 9.248, "beta": 100.44}, "sites": [["Ag", "2e", 0.0747, 0.25, 0.0951], ["Sn", "2e", 0.2102, 0.25, 0.7746], ["Sb", "2e", 0.6836, 0.25, 0.6278], ["Se", "2e", 0.1001, 0.25, 0.3839], ["Se", "2e", 0.5785, 0.25, 0.3384], ["Se", "2e", 0.74, 0.25, -0.0028]], "relaxed_in": "r²SCAN+rVV10", "starting_structure": "a calculated one from the Alexandria database"}, "ground_state": {"method": "r²SCAN+rVV10", "program": "our DFT code", "energy_above_hull_meV_per_atom": 73, "magnetic_order": "none"}, "run_times": {"this_property": ["Our DFT code, r²SCAN+rVV10 single point with Bader charges (12 atoms, 120 k-points): 15 s on 16 vCPUs (AMD EPYC)."]}}